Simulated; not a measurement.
{"formula": "Zr2Si2TeSe", "space_group": "P4mm", "property": "band gap", "method": {"name": "HSE06, without phonons or spin–orbit coupling, but for the values that name the coupling", "program": "dft", "known_error": "In our tests HSE06 closed several narrow gaps, of up to 0.3 eV, and an optical one of 0.75 eV. A zero can also be false where the real crystal has a lower symmetry."}, "notes": ["The calculation keeps the crystal's symmetry, so it could miss a gap that needs orbitals or charges to order, or atoms to pair."], "structure": {"cell": {"a": 3.628, "c": 9.601}, "sites": [["Zr", "1a", 0, 0, 0], ["Zr", "1b", 0.5, 0.5, 0.4474], ["Si", "2c", 0.5, 0, 0.2255], ["Te", "1a", 0, 0, 0.5942], ["Se", "1b", 0.5, 0.5, 0.8903]], "relaxed_in": "r²SCAN", "starting_structure": "a calculated one from the Open Quantum Materials Database"}, "values": {"band_gap_eV": 0.0, "band_gap_with_spin_orbit_eV": 0.0}, "ground_state": {"method": "r²SCAN", "program": "dft", "energy_above_hull_meV_per_atom": 9, "band_gap_eV": 0.0, "band_gap_with_spin_orbit_eV": 0.0, "magnetic_order": "none"}, "notes_on_the_results": {"notes": ["When HSE06 is made self-consistent with spin–orbit coupling, any gap is still under 0.05 eV."]}, "run_times": {"this_property": ["HSE06 single point with band energies (6 atoms, 128 k-points, bands at 6 k-points): 19 s on 16 vCPUs (AMD EPYC).", "HSE06+SOC single point with band energies (6 atoms, 128 k-points, bands at 2 k-points): 2.6 min on 16 vCPUs (AMD EPYC).", "Together these used 47 vCPU-minutes."]}}